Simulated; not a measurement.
{"formula": "KN3", "space_group": "I4/mcm", "property": "Seebeck coefficient against doping and temperature", "of": {"carriers": "electrons"}, "method": {"name": "Boltzmann equation at a constant relaxation time, on r²SCAN's bands with spin–orbit coupling", "program": "The DFT code and BoltzTraP2 26.3.1", "known_error": "In our only tests with gaps over 1 eV in r²SCAN, on three oxides and TiCoSb, whose gaps reach 2.2 eV, it fell short of all 14 measured coefficients, typically by a third."}, "notes": ["BoltzTraP2 interpolated the bands from 79 k-points that symmetry leaves distinct, and misses further points near the edges by about 1 meV.", "Each mass is that of one parabolic band with as many electrons and the same conductivity or Seebeck coefficient.", "The values without an axis are for grains of all orientations side by side.", "While one sign of carrier conducts, the coefficient depends on how the relaxation time changes with energy, and not on its length. The second set of values has scattering in proportion to the density of states, which in doped crystals missed measurements by more, nearly always falling short, and sometimes had the wrong sign.", "Doping only moves the Fermi level in the static crystal's bands, which is crude at 10²¹ per cm³. Phonon drag and polarons are left out, and whether the crystal can be so doped or so heated isn't calculated.", "The remaining notes are on the crystal's structure and ground state.", "r²SCAN makes azides too stable beside N₂. So an azide can seem stable though the real one would release energy by giving off N₂.", "The gap in r²SCAN is typically 20 to 30% too narrow, by our tests."], "values": {"net_doping_per_cm3": [1e+18, 1e+19, 1e+20, 1e+21], "seebeck_coefficient_microvolt_per_K": {"300 K": [-526, -330, -152, -65], "600 K": [-642, -444, -257, -121], "900 K": [-719, -521, -328, -162]}, "seebeck_coefficient_with_scattering_by_density_of_states_microvolt_per_K": {"300 K": [-469, -275, -102, -17], "600 K": [-560, -363, -174, -41], "900 K": [-622, -424, -230, -70]}, "seebeck_coefficient_by_axis_microvolt_per_K": {"a": {"300 K": [-526, -330, -152, -64], "600 K": [-640, -443, -254, -118], "900 K": [-714, -516, -323, -156]}, "c": {"300 K": [-526, -330, -153, -70], "600 K": [-650, -452, -266, -135], "900 K": [-736, -539, -346, -183]}}, "conductivity_over_relaxation_time_1e18_per_ohm_m_s": {"300 K": [0.023, 0.23, 2.2, 19], "600 K": [0.021, 0.21, 2.0, 18], "900 K": [0.019, 0.19, 1.8, 16]}, "conductivity_over_relaxation_time_by_axis_1e18_per_ohm_m_s": {"a": {"300 K": [0.028, 0.28, 2.7, 23], "600 K": [0.025, 0.25, 2.5, 22], "900 K": [0.022, 0.22, 2.2, 19]}, "c": {"300 K": [0.013, 0.13, 1.2, 11], "600 K": [0.012, 0.12, 1.2, 11], "900 K": [0.011, 0.11, 1.1, 11]}}, "fermi_level_above_the_conduction_band_bottom_eV": {"300 K": [-0.09, -0.03, 0.05, 0.22], "600 K": [-0.25, -0.13, 0.0, 0.2], "900 K": [-0.43, -0.25, -0.07, 0.16]}, "conductivity_mass_in_electron_masses": {"300 K": [1.2, 1.2, 1.3, 1.5], "600 K": [1.3, 1.4, 1.4, 1.5], "900 K": [1.5, 1.5, 1.5, 1.7]}, "seebeck_mass_in_electron_masses": {"300 K": [1.3, 1.3, 1.3, 2.2], "600 K": [1.6, 1.6, 1.7, 2.3], "900 K": [1.9, 1.9, 2.0, 2.3]}, "highest_power_factor_over_relaxation_time_1e10_W_per_m_K2_s": {"300 K": 8.0, "600 K": 27, "900 K": 43}, "doping_at_that_power_factor_per_cm3": {"300 K": 1e+21, "600 K": 1e+21, "900 K": 1e+21}, "seebeck_coefficient_at_that_power_factor_microvolt_per_K": {"300 K": -65, "600 K": -121, "900 K": -162}, "with_a_coefficient_of_at_least_100_microvolt_per_K": {"highest_power_factor_over_relaxation_time_1e10_W_per_m_K2_s": {"300 K": 5.6}, "doping_at_that_power_factor_per_cm3": {"300 K": 3e+20}, "seebeck_coefficient_at_that_power_factor_microvolt_per_K": {"300 K": -101}}, "gap_of_these_bands_eV": 4.67}, "structure": {"cell": {"a": 6.101, "c": 7.018}, "sites": [["K", "4a", 0, 0, 0.25], ["N", "4d", 0, 0.5, 0], ["N", "8h", 0.1363, 0.6363, 0]], "relaxed_in": "r²SCAN", "starting_structure": "a measured one from the Crystallography Open Database"}, "ground_state": {"method": "r²SCAN", "program": "dft", "energy_above_hull_meV_per_atom": 0, "magnetic_order": "none"}, "notes_on_the_results": {"notes": ["The bands have a gap of 4.67 eV, against a gap of 4.67 eV without spin–orbit coupling.", "Within 0.3 eV of their bottom, the conduction bands have minima at the zone-boundary point k = (0, 0, 1) (one valley), at the zone-boundary point k = (0, 0, 1) (one valley, 0.14 eV higher) and at the zone-boundary point k = (0.5, 0.5, 0) (2 valleys, 0.26 eV higher). Here k is in the reciprocal axes of the conventional cell. Valleys with a barrier of under 15 meV between them count as one.", "The highest power factor is sought among the dopings of 10¹⁷ to 10²¹ per cm³ that give the coefficient the carriers' own sign, and leave the Fermi level within 0.5 eV of the gap. At 300, 600 and 900 K it is still rising at one of those limits. At 300 K its coefficient is under 100 μV/K in size, so the carriers' own conduction of heat would leave a poor thermoelectric."]}, "run_times": {"this_property": ["r²SCAN+SOC single point with band energies, 2 runs (8 atoms, 4×4×4 k-mesh): 5 s (bands at 40 k-points) and 6 s (bands at 63 k-points) on 16 vCPUs (AMD EPYC).", "BoltzTraP2, band interpolation and Boltzmann transport (8 atoms, 8 bands, 79 irreducible k-points): 6 s on 4 vCPUs (Intel Xeon).", "BoltzTraP2, band interpolation and search for valleys (8 atoms, 8 bands, 79 irreducible k-points): 2 s on 4 vCPUs (Intel Xeon).", "Together these used 3.5 vCPU-minutes."]}}